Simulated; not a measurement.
{"formula": "Sr6Co4O13", "space_group": "C2/m", "property": "effective masses", "method": {"name": "r²SCAN+U without spin–orbit coupling or phonons, as the bare bands' conductivity masses, averaged over each edge's carriers at 300 K", "program": "The DFT code and BoltzTraP2 26.3.1"}, "notes": ["A carrier's mass is the harmonic mean over directions.", "The distance to the next band is the least at one k-point, among the states within 0.1 eV of the edge.", "The moments are held in their order, which a real crystal may have lost at 300 K. Another order, even of nearly the same energy, can halve or double a heavy mass.", "Values are capped at 50 mₑ. A heavier mass is only rough, and the interpolation's noise can make it far too light.", "The calculated cell is nearly 4 copies of a smaller one. That folds the bands, so the next band can be the same one, brought from another wavevector.", "These masses can depend strongly on the U, and with the same U two codes differed by a quarter in one of our tests. Real carriers in such a crystal may hop as small polarons, which are left out.", "The remaining notes are on the crystal's structure and ground state.", "In our tests on oxides, the gap in r²SCAN with a U missed measured ones by 0.5 eV on average, and was about as often too wide as too narrow.", "r²SCAN+U can choose the wrong magnetic order, or give one to a crystal that really has none.", "With a U, an order of the d orbitals can distort a crystal far more than it really does."], "caution": "Some of these results are doubtful; see the notes after them.", "structure": {"cell": {"a": 19.788, "b": 5.513, "c": 5.505, "beta": 90.24}, "sites": [["Sr", "2a", 0, 0, 0], ["Sr", "2d", 0, 0.5, 0.5], ["Sr", "4i", 0.1798, 0, 0.9985], ["Sr", "4i", 0.3227, 0, 0.4998], ["Co", "4i", 0.1061, 0, 0.5001], ["Co", "4i", 0.4054, 0, 0.0017], ["O", "2b", 0, 0.5, 0], ["O", "4i", 0.1998, 0, 0.4994], ["O", "4i", 0.311, 0, 0.0011], ["O", "8j", 0.0887, 0.2343, 0.7352], ["O", "8j", 0.0907, 0.2346, 0.2628]], "relaxed_in": "r²SCAN+U (U = 2.3 eV on Co)", "starting_structure": "a calculated one from the Materials Project"}, "values": {"electron_mass_mₑ": 4.9, "electron_masses_by_direction_mₑ": {"along b": 1.8, "at 13° from c": 38, "at 13° from the normal to the bc plane": "over 50"}, "electron_density_of_states_mass_mₑ": 6.2, "effective_density_of_conduction_states_at_300_K_per_cm3": 3.9e+20, "distance_to_the_next_conduction_band_of_its_spin_eV": 0.29, "hole_mass_mₑ": 4.4, "hole_masses_by_direction_mₑ": {"at 15° from [101]": 2.9, "along b": 4.3, "at 31° from c": 9.4}, "hole_density_of_states_mass_mₑ": 6.0, "effective_density_of_valence_states_at_300_K_per_cm3": 3.7e+20, "distance_to_the_next_valence_band_of_its_spin_eV": 0.0}, "ground_state": {"method": "r²SCAN+U", "program": "dft", "energy_above_hull_meV_per_atom": 19, "magnetic_order": "antiferromagnetic", "kind_of_order_is_decided_in_this_method": false}, "notes_on_the_results": {"notes": ["Electrons: 1.75 mₑ along b, 37.6 at 13° from c and 120 at 13° from the normal to the bc plane, with a harmonic mean of 4.95. Their density-of-states mass, with all bands and valleys, is 6.22 mₑ. At the edge's own wavevector, the next band of its spin lies 0.32 eV higher. Among the states within 0.1 eV of the edge, that vertical distance falls to about 0.29 eV.", "The gap of these bands, 0.86 eV, is well under HSE06's, 1.90, but HSE06 can overstate the gaps of such compounds, so either may be the nearer.", "A check of the slopes at some points suggests that the interpolation makes the holes about 14% too heavy.", "The remaining notes are on the crystal's structure and ground state.", "The crystal's structure is within 0.1 Å of space group Cmmm.", "The crystal's relaxation began in space group Cmmm with 23 atoms in the primitive cell, and didn't keep that symmetry."], "on_the_method": {"known_error": "We have no test on magnets or on bands as narrow as its electrons' and holes', whose masses depend strongly on the functional and the U, and whose real carriers often hop as small polarons."}}, "run_times": {"this_property": ["r²SCAN+U single point with band energies, 8 runs (46 atoms, 64 k-points, spin-polarised): from 35 s (bands at 35 k-points) to 4.5 min (bands at 261 k-points) on 16 vCPUs (AMD EPYC), summing to 20 min.", "BoltzTraP2, band interpolation and Boltzmann transport (46 atoms, 28 bands, 500 irreducible k-points): 8 s on 4 vCPUs (AMD EPYC).", "Together these used 5.2 vCPU-hours."]}}